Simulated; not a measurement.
{"formula": "C12H23PSe", "space_group": "P-1", "property": "Bader charges", "method": {"name": "r²SCAN+rVV10, with Bader's analysis of the density", "program": "our DFT code", "known_error": "In our tests on over 100 crystals, our DFT code's and VASP's mean charges of an element differed by 0.01 e in the median, and by about 0.3 e at most, in perchlorates, where our DFT code's match a calculation with all the electrons."}, "notes": ["Sites are numbered by element in the order of the structure's list, and are given only where an element's atoms differ by 0.05 e or more.", "A Bader charge is not an oxidation state: in a salt it's usually smaller, and in an alloy it also counts how the atoms share the space.", "Our own script averages the atoms' charges, and gives any maximum of the density on a bond between two like atoms of a non-metal or metalloid to those atoms.", "The remaining notes are on the crystal's structure and ground state.", "In a crystal of molecules, the gap in r²SCAN+rVV10 was typically 35 to 45% narrower than by G₀W₀ in our tests."], "structure": {"cell": {"a": 7.238, "b": 8.939, "c": 10.005, "alpha": 110.81, "beta": 93.54, "gamma": 91.53}, "sites": [["C", "2i", 0.0065, 0.2215, 0.0741], ["C", "2i", 0.0233, 0.2024, 0.2201], ["C", "2i", 0.11, 0.3478, 0.344], ["C", "2i", 0.1792, 0.2045, 0.9889], ["C", "2i", 0.1795, 0.794, 0.4099], ["C", "2i", 0.2221, 0.9634, 0.5164], ["C", "2i", 0.2285, 0.5939, 0.1619], ["C", "2i", 0.2513, 0.7684, 0.2637], ["C", "2i", 0.3175, 0.3876, 0.3462], ["C", "2i", 0.3719, 0.2611, 0.0677], ["C", "2i", 0.4348, 0.2398, 0.3156], ["C", "2i", 0.4462, 0.1558, 0.1517], ["H", "2i", 0.0537, 0.663, 0.9098], ["H", "2i", 0.0298, 0.452, 0.3504], ["H", "2i", 0.0297, 0.7656, 0.3952], ["H", "2i", 0.0933, 0.3271, 0.4443], ["H", "2i", 0.0986, 0.8674, 0.9951], ["H", "2i", 0.1175, 0.8161, 0.7523], ["H", "2i", 0.0949, 0.0942, 0.2149], ["H", "2i", 0.0864, 0.5465, 0.1577], ["H", "2i", 0.1573, 0.2646, 0.9114], ["H", "2i", 0.1595, 0.9836, 0.6176], ["H", "2i", 0.17, 0.0524, 0.4738], ["H", "2i", 0.1911, 0.0777, 0.9244], ["H", "2i", 0.1751, 0.8421, 0.2141], ["H", "2i", 0.2404, 0.7085, 0.4535], ["H", "2i", 0.2573, 0.5813, 0.0521], ["H", "2i", 0.3613, 0.4763, 0.4515], ["H", "2i", 0.3712, 0.9886, 0.5412], ["H", "2i", 0.3678, 0.0404, 0.112], ["H", "2i", 0.3768, 0.1591, 0.3643], ["H", "2i", 0.3978, 0.8087, 0.2762], ["H", "2i", 0.4099, 0.8693, 0.8705], ["H", "2i", 0.4257, 0.7218, 0.6337], ["H", "2i", 0.4659, 0.2626, 0.9867], ["P", "2i", 0.3886, 0.4618, 0.2072], ["Se", "2i", 0.3356, 0.4347, 0.7448]], "relaxed_in": "r²SCAN+rVV10", "starting_structure": "a measured one from the Crystallography Open Database"}, "values": {"mean_charges_e": {"C": -0.14, "H": 0.01, "P": 1.93, "Se": -0.57}, "charges_of_unlike_sites_e": {"C1": 0.01, "C2": 0.02, "C3": 0.01, "C4": 0.01, "C5": 0.03, "C6": -0.01, "C7": -0.64, "C8": 0.03, "C9": -0.56, "C10": -0.56, "C11": 0.0, "C12": 0.01, "H1": 0.01, "H2": 0.01, "H3": 0.0, "H4": 0.02, "H5": -0.02, "H6": 0.0, "H7": -0.02, "H8": 0.05, "H9": 0.02, "H10": 0.0, "H11": 0.0, "H12": 0.0, "H13": -0.01, "H14": -0.01, "H15": 0.07, "H16": 0.05, "H17": 0.0, "H18": 0.0, "H19": 0.02, "H20": 0.02, "H21": 0.01, "H22": 0.01, "H23": 0.04}, "mean_basin_volumes_Å3": {"C": 8.7, "H": 6.4, "P": 9.3, "Se": 38.7}}, "ground_state": {"method": "r²SCAN+rVV10", "program": "our DFT code", "energy_above_hull_meV_per_atom": 48, "magnetic_order": "none"}, "run_times": {"this_property": ["Our DFT code, r²SCAN+rVV10 single point with Bader charges (74 atoms, 75 k-points): 73 s on 16 vCPUs (Intel Xeon)."]}}